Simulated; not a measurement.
{"formula": "Mn3Fe2O8", "space_group": "Pmn2_1", "property": "orbital make-up of the electronic states", "method": {"name": "r²SCAN+U (U = 1.7 eV on Mn and 2.5 eV on Fe), with Löwdin's projections of the states", "program": "our DFT code", "known_error": "In our tests on eleven compounds of Cr to Ni, VASP's U, which acts on other orbitals than our DFT code's, gave the d states 1 to 9 points more of the valence edge, in one made the lowest empty state another band's, and moved the d states' centre up by up to 0.4 eV and the anion's p down by up to 0.6 in the five where those were compared, while another choice of orbitals often changes a share by 10 to 60% of itself."}, "notes": ["Our DFT code projects the states on free atoms' orbitals, made orthogonal by Löwdin's method, and our own script averages over energy, so counts and shares are approximate.", "A shell's centre is the mean energy of the middle 80% of its filled states, over all its element's atoms, and its marks are the means around their 10% and 90% points. Its count includes its share of the bonds, so a formally empty shell has one too.", "What a shell has below the lowest energy that is counted, as in the 2s bands of N, O and F, is left out, so its count can be short.", "Energies are from the valence-band top, and states are counted down to −12 eV. A shell may have gaps between its marks, so its centre is a mean and needn't be a level. Weight in a distant band can pull a mark far out, and the centre too.", "The U lowers the filled states of the shell that it acts on and raises the empty ones, so these figures depend on its size.", "The shares of the highest filled and the lowest empty state are means over any states that are degenerate with them. Those within 0.3 eV can differ, since a flatter band nearby can outweigh that state.", "The rest of the states lies in shells that aren't named, such as most elements' outer s, or in no orbital, as between the atoms. Most metals' empty p shells aren't projected on, so their neighbours' counts and shares take in part of that weight.", "The remaining notes are on the crystal's structure and ground state.", "In our tests on oxides, the gap in r²SCAN with a U missed measured ones by 0.5 eV on average, and was about as often too wide as too narrow.", "r²SCAN+U can choose the wrong magnetic order, or give one to a crystal that really has none."], "caution": "The crystal's structure or ground state is in some doubt; see the notes after the results.", "values": {"filled_shells": {"Mn 3d": {"electrons_per_atom": 4.9, "centre_eV": -4.82, "lower_mark_eV": -7.2, "upper_mark_eV": -2.1}, "Fe 3d": {"electrons_per_atom": 5.7, "centre_eV": -6.43, "lower_mark_eV": -8.0, "upper_mark_eV": -2.5}, "O 2p": {"electrons_per_atom": 5.1, "centre_eV": -4.46, "lower_mark_eV": -7.2, "upper_mark_eV": -2.1}}, "shares_within_0.3_eV_of_the_valence_band_top_percent": {"Mn 3d": 38, "Fe 3d": 30, "O 2p": 25, "the rest": 6}, "shares_within_0.3_eV_of_the_conduction_band_bottom_percent": {"Mn 3d": 44, "O 2p": 35, "Fe 3d": 14, "the rest": 6}, "shares_of_the_highest_filled_state_percent": {"Mn 3d": 40, "Fe 3d": 27, "O 2p": 26, "the rest": 7}, "shares_of_the_lowest_empty_state_percent": {"Mn 3d": 45, "O 2p": 42, "Fe 3d": 7, "the rest": 6}, "other_spins_edge_below_the_valence_band_top_eV": 1.5, "other_spins_edge_above_the_conduction_band_bottom_eV": 1.58, "top_and_bottom_have_opposite_spins": false}, "structure": {"cell": {"a": 5.728, "b": 5.139, "c": 9.188}, "sites": [["Mn", "2a", 0, 0.1849, 0], ["Mn", "4b", 0.2434, 0.3213, 0.4947], ["Fe", "2a", 0, 0.8067, 0.6736], ["Fe", "2a", 0, 0.8149, 0.2889], ["O", "2a", 0, 0.1727, 0.3852], ["O", "2a", 0, 0.4534, 0.6119], ["O", "2a", 0, 0.5552, 0.1132], ["O", "2a", 0, 0.8276, 0.8798], ["O", "4b", 0.2285, 1.0022, 0.1192], ["O", "4b", 0.2442, 0.3454, 0.8913]], "relaxed_in": "r²SCAN+U (U = 1.7 eV on Mn and 2.5 eV on Fe)", "starting_structure": "a guess, made by putting other elements into another crystal's structure, and relaxing or resizing it with learned potentials"}, "ground_state": {"method": "r²SCAN+U", "program": "our DFT code", "energy_above_hull_meV_per_atom": 35, "magnetic_order": "ferrimagnetic"}, "notes_on_the_results": {"notes": ["The remaining notes are on the crystal's structure and ground state.", "The electrons with a U may settle in several states, and this is the lowest that a search found in this cell."]}, "run_times": {"this_property": ["Our DFT code, r²SCAN+U single point with density of states (26 atoms, 120 k-points, 660-point k-mesh for the density of states, spin-polarised): 4.8 min on 16 vCPUs (Intel Xeon)."]}}